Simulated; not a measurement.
{"formula": "MgHgTe2", "space_group": "P-4m2", "property": "refractive index and optical absorption", "method": {"name": "r²SCAN+rVV10 by independent particles, moved to HSE06's gap, without excitons, local fields, phonons or spin–orbit coupling", "program": "dft", "known_error": "In our tests on 54 crystals with direct gaps over 1.2 eV, it missed the refractive index measured below the gap by 3% on average, while Abbe numbers were about a quarter too high, and absorption near the edge was often only half the measured."}, "notes": ["If p, d or f levels of Hg and Te form a band edge, spin–orbit coupling mixes them, which can shrink the spread between polarisations.", "The onsets share the error of HSE06's gap. In our tests on 150 semiconductors to which it gave 1 to 4 eV, HSE06 missed the measured gap by 0.3 eV on average, and was up to about 1 eV too narrow in ionic ones.", "The remaining notes are on the crystal's structure and ground state.", "Without spin–orbit coupling, a narrow gap in r²SCAN+rVV10 of a compound of Sb, Te, Hg or Tl can be too wide as well as too narrow.", "With spin–orbit coupling a gap in r²SCAN+rVV10 is usually too narrow, so it needn't be nearer the real one than the gap without."], "caution": "Some of these results are doubtful; see the notes after them.", "structure": {"cell": {"a": 4.606, "c": 6.416}, "sites": [["Mg", "1a", 0, 0, 0], ["Hg", "1c", 0.5, 0.5, 0.5], ["Te", "2g", 0, 0.5, 0.2432]], "relaxed_in": "r²SCAN+rVV10", "starting_structure": "a calculated one from the Open Quantum Materials Database"}, "values": {"refractive_index_at_long_wavelengths": 2.76, "electronic_permittivity": 7.61, "refractive_index_at_589_nm": 3.21, "refractive_index_at_589_nm_by_polarisation": {"across c": 3.22, "along c": 3.19}, "birefringence_at_long_wavelengths": 0.028, "birefringence_at_589_nm": 0.026, "abbe_number": null, "onset_of_direct_absorption_at_1_per_μm_eV": 1.46, "onset_above_band_gap_eV": 0.05, "onset_of_direct_absorption_at_10_per_μm_eV": 2.33, "direct_absorption_at_589_nm_per_μm": 5.7, "efficiency_of_an_ideal_solar_cell_0.5_μm_thick_by_direct_absorption_percent": 30.9}, "ground_state": {"method": "r²SCAN+rVV10", "program": "dft", "energy_above_hull_meV_per_atom": 15, "magnetic_order": "none"}, "notes_on_the_results": {"notes": ["Every transition is moved up by 0.40 eV, which makes the least direct gap 1.41 eV, as in HSE06. That is also its band gap.", "The transition across r²SCAN+rVV10's least direct gap, at Γ, is allowed: its Kane energy 2|p|²/m is 6.67 eV, as a mean over polarisations (10 across c and 0.00 along c). That is summed over the 2 transitions within about 0.03 eV of the lowest. Another strong transition lies only 0.10 eV higher, and isn't counted.", "Some polarisation reaches 1 per μm at 1.44 eV, and at 1.55 eV all of them do, a spread of 0.11 eV. By axis, it is first reached at 1.44 eV across c and 1.55 eV along c.", "Up to 8 eV, the mean ε₂, smoothed, has peaks of 9.1 at 3.0 eV, 9.4 at 4.3 eV and 13 at 5.6 eV.", "Light of 589 nm lies above the direct gap, so the index there is the real part of a complex one, which we haven't tested and which can change fast with the wavelength. The mean index rises by 0.3450 from 656 to 486 nm, for an Abbe number of 6.4, which doesn't count, since the crystal absorbs at or near those wavelengths.", "Sunlight (AM1.5G) offers 32.4 mA/cm² above the band gap of 1.41 eV, of which a film 500 nm thick on a mirror, with no reflection at its front, absorbs 30.2. With only the radiative loss of a perfect absorber with that gap, a film's efficiency would be 30.9%.", "Spin–orbit coupling, which is left out, narrows the least direct gap by 0.28 eV, and may move the onsets by as much. The absorption at 589 nm could then be much stronger."]}, "run_times": {"this_property": ["HSE06 single point with band energies (4 atoms, 108 k-points, bands at 1 k-point): 15 s on 16 vCPUs (AMD EPYC).", "r²SCAN+rVV10 single point with independent-particle optics, 2 runs (4 atoms, 108 k-points): 12 s (1 k-point for the optics, 8 empty bands) and 43 s (25 empty bands) on 4 vCPUs (AMD EPYC).", "Together these used 7.7 vCPU-minutes."]}}